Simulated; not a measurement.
{"formula": "CoCu2Al3", "space_group": "P4/mmm", "property": "magnetocrystalline anisotropy and orbital moments", "method": {"name": "r²SCAN with spin–orbit coupling, in the projected form, by second variation, summed by tetrahedra", "program": "dft", "known_error": "On 20 ferromagnetic metals in our tests, given their measured structures and orders, it had the measured easy direction for 16 and the anisotropy constant within a factor of two for 10, but another order can reverse its sign. r²SCAN has no unique form for spins that can tilt. On 60 random magnets with small cells, in the DFT code but with smearing, older PAW data and coarser k-meshes, the spin–orbit part in its multicollinear form, which we trust less, differed from the projected form's by a median of 21%, and had the other sign for 6. In the projected form, second variation came within 10% of self-consistent runs for 56 of the 58 of those that had both."}, "notes": ["The anisotropy is for 0 K, and includes the dipolar energy. We haven't tested the orbital moments against measurements.", "The remaining notes are on the crystal's structure and ground state.", "r²SCAN puts the magnetic metals Cr, Fe and Co too low in energy beside many of their compounds, so one that has been made can seem unstable, most of all where that element is among its competing phases.", "r²SCAN can give a metal moments that are too large, or that the real one lacks, and can choose the wrong order."], "values": {"anisotropy_constant_MJ_per_m3": -0.013, "anisotropy_energy_meV_per_magnetic_atom": -0.0062, "easy_plane_at_right_angles_to": "c", "direction_is_clear_of_the_k_point_error": true, "spin_magnetisation_T": 0.11, "orbital_moments_μB": {"spins along c": {"Co": 0.025}, "spins along a": {"Co": 0.025}}}, "structure": {"cell": {"a": 2.915, "c": 8.758}, "sites": [["Co", "1a", 0, 0, 0], ["Cu", "2g", 0, 0, 0.3277], ["Al", "1d", 0.5, 0.5, 0.5], ["Al", "2h", 0.5, 0.5, 0.1538]], "relaxed_in": "r²SCAN", "starting_structure": "a calculated one from the Alexandria database"}, "ground_state": {"method": "r²SCAN", "program": "dft", "energy_above_hull_meV_per_atom": 3, "magnetic_order": "ferromagnetic"}, "notes_on_the_results": {"notes": ["Spin–orbit coupling is added to the collinear state by second variation. In r²SCAN the spin moments within atomic spheres are Co 0.91 μB.", "The spins lie in the plane at right angles to c. Along c they cost 0.0062 meV per magnetic atom more, so K = −0.0132 MJ/m³, to within about 0.0062 from the k-points and how they are summed.", "In meV per magnetic atom, the energy along a less that along c is made of −0.0031 from spin–orbit coupling in second variation with smearing, +0.0028 from removing the smearing and −0.0059 from the dipolar fields between the atoms (without a sample's shape). Half the change in each element's spin–orbit energy is Co −0.0034, Cu +0.0007, Al −0.0004. That splits what two elements cause together equally between them, and would add up to the first part if second order were exact. The shares leave out what removing the smearing adds, so they are at best a rough guide to which element causes the anisotropy.", "Orbital moments are means over a site's atoms, projected on orthogonalised (Löwdin) atomic orbitals, in second variation, and positive where parallel to the atom's spin.", "The anisotropy field 2|K|/M would be 0.295 T, but no field, magnetic hardness or energy product is given as a value where μ₀M is under 0.2 T.", "The dipolar part is summed over the spin density of the run without spin–orbit coupling. It leaves out each atom's field on itself, taking an atom to be all the points that lie nearest to it. With touching spheres as the atoms, it would be −0.0055 meV per magnetic atom, in place of −0.0059.", "In its projected form, r²SCAN sees the spin density only along the direction that is being tested, so a tilt of the spins away from that direction has no exchange field.", "The finest k-mesh has 3,888 points. The directions' energies are summed on it by tetrahedra, which have no smearing but converge more slowly with the k-mesh. The density, the spin and orbital moments and the elements' shares have a Gaussian smearing of 0.1 eV. The PAW data and the cutoff, of 561 eV, are the defaults of the DFT code."]}, "run_times": {"this_property": ["r²SCAN single point (6 atoms, 486 k-points, spin-polarised): 20 s on 4 vCPUs (Intel Xeon).", "NumPy and SciPy, dipolar sum over the spin density: 5 s on 4 vCPUs (Intel Xeon).", "r²SCAN single point with force-theorem magnetic anisotropy, continued from the converged state (6 atoms, 486 k-points, 3,888-point k-mesh for the non-self-consistent bands, spin-polarised): 2.2 min on 4 vCPUs (Intel Xeon).", "Together these used 11 vCPU-minutes."]}}